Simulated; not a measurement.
{"formula": "NaVMoO6", "space_group": "Cm", "property": "band gap", "method": {"name": "HSE06, without phonons or spin–orbit coupling, but for the values that name the coupling", "program": "dft"}, "notes": ["Coordinates of k are in the reciprocal axes of the conventional cell."], "caution": "The crystal's structure or ground state is in some doubt; see the notes after the results.", "values": {"band_gap_eV": 4.25, "gap_type": "indirect", "valence_top_at": "zone-boundary point k = (0.5, 0.5, −0.5)", "conduction_bottom_at": "zone-boundary point k = (1, 0, −0.5)", "least_direct_gap_eV": 4.28, "least_direct_gap_at": "zone-boundary point k = (0.5, 0.5, −0.5)", "band_gap_with_spin_orbit_eV": 4.22}, "structure": {"cell": {"a": 9.442, "b": 3.645, "c": 7.236, "beta": 111.58}, "sites": [["Na", "2a", 0, 0, 0], ["V", "2a", 0.1964, 0, 0.6661], ["Mo", "2a", 0.8253, 0, 0.3858], ["O", "2a", 0.0303, 0, 0.6964], ["O", "2a", 0.3187, 0, 0.4658], ["O", "2a", 0.3257, 0, 0.8871], ["O", "2a", 0.6753, 0, 0.1629], ["O", "2a", 0.707, 0, 0.5875], ["O", "2a", 0.9815, 0, 0.3162]], "relaxed_in": "r²SCAN", "starting_structure": "a calculated one from the Materials Project"}, "ground_state": {"method": "r²SCAN", "program": "dft", "energy_above_hull_meV_per_atom": 9, "band_gap_eV": 3.14, "magnetic_order": "none"}, "notes_on_the_results": {"notes": ["The gap with spin–orbit coupling is HSE06's, less the 0.03 eV that the coupling takes from the gap in r²SCAN on this structure.", "The remaining notes are on the crystal's structure and ground state.", "The crystal lies 9 meV per atom above another structure of this formula, one from our own calculations in space group P-1."], "on_the_method": {"known_error": "In our tests on 35 oxides of early transition metals to which it gave over 4 eV, HSE06's gap was always wider than the measured one, mostly an edge of absorption, by 1.0 eV on average."}}, "run_times": {"this_property": ["HSE06 single point with band energies (9 atoms, 50 k-points, bands at 8 k-points): 14 s on 16 vCPUs (AMD EPYC).", "r²SCAN+SOC single point with band energies (9 atoms, 100 k-points, with a search for the band edges over many further k-points): 17 s on 16 vCPUs (AMD EPYC).", "Together these used 8.3 vCPU-minutes.", "Of these, the runs added for a study of the band edges with spin–orbit coupling (methods run: r²SCAN+SOC) used 4.5 vCPU-minutes.", "A calculation may also rest on runs that weren't added for it."]}}